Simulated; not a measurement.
{"formula": "RhV3Te8", "space_group": "C2/m", "property": "one free layer's structure and bands, and the energy to peel it off the crystal", "method": {"name": "r²SCAN+rVV10", "program": "dft", "known_error": "Layers with moments or a Hubbard U are all but untested against measurement, and in our tests of r²SCAN+rVV10 on others its exfoliation energies lay within the wide scatter of measurements for three crystals and 35% under the one measurement for a fourth, and of gapless layers only graphene has been compared, whose work function it put 0.3 eV too low."}, "notes": ["The layer is polar, so its work functions are for its lower face and then its upper one, by the heights in its structure.", "The layer's values leave out spin–orbit coupling.", "The free layer keeps the order of spins that it has within the crystal, and no other was tried.", "r²SCAN can give a metal moments that the real one lacks, so the layer's may be false, and so may the bands that it has with them.", "The shortest contact between the crystal's layers is Te–Te.", "The layer was relaxed with about 14 Å of vacuum between its images, keeping its symmetry, and wasn't tested for distortions or unstable vibrations. Its cell is converged to about 0.3% by its stress, with any steps made between relaxations in fixed cells.", "The space group and the ground state are the bulk crystal's, as are the sizes of the errors in the later notes, though their warnings about the method hold for the layer too.", "The remaining notes are on the crystal's structure and ground state.", "r²SCAN+rVV10 can give a metal moments that are too large, or that the real one lacks, and can choose the wrong order."], "caution": "The crystal's structure or ground state is in some doubt; see the notes after the results.", "structure": {"free_layer": {"layer_group_in_its_standard_setting": "cm11", "cell": {"a": 7.352, "b": 12.261, "gamma": 90.0}, "columns": ["element", "x", "y", "height_Å", "moment_within_its_sphere_μB"], "atoms": [["Rh", 0.0, 0.1173, 0.061, -0.05], ["Rh", 0.5, 0.6173, 0.061, 0.05], ["V", 0.2208, 0.3283, 0.057, 1.42], ["V", 0.2792, 0.8283, 0.057, -1.42], ["V", 0.7208, 0.8283, 0.057, -1.42], ["V", 0.7792, 0.3283, 0.057, 1.42], ["V", 0.0, 0.6033, 0.116, -1.52], ["V", 0.5, 0.1033, 0.116, 1.52], ["Te", 0.0, 0.2654, -1.877, -0.11], ["Te", 0.5, 0.7654, -1.877, 0.11], ["Te", 0.0, 0.7618, -1.626, 0.09], ["Te", 0.5, 0.2617, -1.626, -0.09], ["Te", 0.2404, 0.0116, -1.483, 0.01], ["Te", 0.2596, 0.5116, -1.483, -0.01], ["Te", 0.7404, 0.5116, -1.483, -0.01], ["Te", 0.7596, 0.0116, -1.483, 0.01], ["Te", 0.0, 0.9288, 1.462, 0.07], ["Te", 0.5, 0.4288, 1.462, -0.07], ["Te", 0.0, 0.4254, 1.845, -0.07], ["Te", 0.5, 0.9254, 1.845, 0.07], ["Te", 0.2492, 0.175, 1.877, -0.09], ["Te", 0.2508, 0.675, 1.877, 0.09], ["Te", 0.7492, 0.675, 1.877, 0.09], ["Te", 0.7508, 0.175, 1.877, -0.09]], "relaxed_in": "r²SCAN+rVV10"}, "bulk_crystal": {"cell": {"a": 12.388, "b": 7.436, "c": 14.075, "beta": 106.42}, "sites": [["Rh", "4i", 0.2249, 0, 0.252], ["V", "4i", 0.262, 0, 0.7498], ["V", "8j", 0.0149, 0.2211, 0.2517], ["Te", "4i", 0.1216, 0, 0.3938], ["Te", "4i", 0.1248, 0, 0.8771], ["Te", "4i", 0.3808, 0, 0.1511], ["Te", "4i", 0.3811, 0, 0.6246], ["Te", "8j", 0.1254, 0.2511, 0.1191], ["Te", "8j", 0.1336, 0.2604, 0.6366]], "relaxed_in": "r²SCAN+rVV10", "starting_structure": "a calculated one from the Alexandria database"}}, "values": {"exfoliation_energy_meV_per_Å2": 21.7, "exfoliation_energy_meV_per_atom": 83, "layer_band_gap_eV": 0.0, "layer_work_function_eV": [5.07, 5.06], "layer_step_in_vacuum_level_eV": 0.01, "layer_magnetic_order": "antiferromagnetic", "layer_thickness_between_outermost_nuclei_Å": 3.75, "layer_strain_when_freed_percent": {"least": -1.1, "greatest": -1.0}, "layer_spacing_in_the_crystal_Å": 6.75, "shortest_contact_between_layers_Å": 3.87}, "ground_state": {"method": "r²SCAN+rVV10", "program": "dft", "energy_above_hull_meV_per_atom": 88, "magnetic_order": "antiferromagnetic"}, "notes_on_the_results": {"notes": ["The layer's bands touch or nearly do, so in this method any gap is under 0.05 eV.", "The cell given is the layer's magnetic one, with 2 times the area of its chemical cell.", "The remaining notes are on the crystal's structure and ground state.", "The crystal's relaxation began in space group R-3m with 12 atoms in the primitive cell, and didn't keep that symmetry.", "Against the structure on which the magnetic orders were first compared, the lowest one's relaxation strains the crystal by up to 2.6% and shifts atoms by up to 0.34 Å."]}, "run_times": {"this_property": ["r²SCAN+rVV10 single point, 16 runs (spin-polarised): from 33 s (24 atoms, 40 k-points, cell with vacuum) to 7.1 min (48 atoms, 200 k-points) on 16 vCPUs, summing to 68 min.", "r²SCAN+rVV10 relaxation in a fixed cell, 4 runs (24 atoms, 40 k-points, spin-polarised, cell with vacuum): from 70 s to 2.8 min (both of those: 5 steps) on 16 vCPUs (AMD EPYC), summing to 6.8 min.", "r²SCAN+rVV10 single point with band energies, 2 runs (24 atoms, 40 k-points, spin-polarised, cell with vacuum): 5.2 min (bands at 82 k-points) and 8.8 min (bands at 49 k-points) on 16 vCPUs.", "Together these used 24 vCPU-hours."]}}